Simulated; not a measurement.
{"formula": "Ba4HfO6", "space_group": "R-3c", "property": "lattice thermal conductivity", "of": {"temperature_K": 600}, "method": {"name": "the phonons' Boltzmann equation with three-phonon, four-phonon and isotope scattering, and wave-like tunnelling between branches, on forces from r²SCAN", "program": "The DFT code, phono3py 4.13 and FourPhonon 1.3, with our own scripts for the force constants", "known_error": "In our test of r²SCAN near 300 K on 7 crystals with such strongly damped phonons, it was typically a factor of 1.4 from the measured value, and mostly too low."}, "notes": ["The crystal is taken as perfectly ordered, and any mixing of its elements on one kind of site, as in a solid solution, would usually lower the conductivity, and greatly if their masses differ widely.", "The conductivity is a mean over directions, for the perfect lattice as it is at 0 K, whether or not that survives to this temperature.", "The force constants were fitted to the forces in 64 randomly displaced supercells, with Born charges found by perturbation theory with r²SCAN.", "The strongest bonds set the cubic forces' share, which says little of a loosely held atom.", "The carriers' medians are weighted by the heat that each mode carries, and that of the free path needn't be the product of the other two. These medians follow whichever modes still carry the heat, so more scattering can raise them.", "Branches are counted from the lowest at each wavevector.", "The phonons' mesh has 375 wavevectors, and a listed mode's share of the heat is that of all its equivalent wavevectors together. The modes nearest Γ also stand for the longer waves that the mesh misses, so their shares, and those of the lowest frequencies, depend on the mesh. The four-phonon rates are sampled at random, so the lifetime and share of a mode that is scattered mostly that way can be far off.", "Tunnelling between branches is in the conductivity, and is left out of the shares of the heat and of the medians.", "The grains' walls are taken to scatter every phonon. The values by axis within one grain have the bulk crystal's tunnelling.", "An element's sites are numbered in the order in which the structure lists them.", "Wavevectors q are in the reciprocal axes of the conventional cell.", "The values leave out spin–orbit coupling.", "The remaining notes are on the crystal's structure and ground state.", "The gap in r²SCAN is typically 20 to 30% too narrow, by our tests."], "caution": "Some of these results are doubtful; see the notes after them.", "structure": {"cell": {"a": 10.391, "c": 12.909}, "sites": [["Ba", "6a", 0, 0, 0.25], ["Ba", "18e", 0.3612, 0, 0.25], ["Hf", "6b", 0, 0, 0], ["O", "36f", 0.0229, 0.1762, 0.4043]], "relaxed_in": "r²SCAN", "starting_structure": "a calculated one from the Alexandria database"}, "values": {"conductivity_W_per_m_K": 1.4, "conductivity_by_axis_W_per_m_K": {"a": 1.2, "b": 1.2, "c": 1.7}, "isotopically_pure_conductivity_W_per_m_K": 1.4, "conductivity_in_100_nm_grains_W_per_m_K": 1.2, "conductivity_by_axis_within_one_100_nm_grain_W_per_m_K": {"a": 1.1, "b": 1.1, "c": 1.6}, "frequency_below_which_heat_is_carried_in_100_nm_grains_cm-1": {"50%": 56, "90%": 242}, "percent_of_heat_by_the_lowest_three_branches_in_100_nm_grains": 49, "lattice_thermal_diffusivity_mm2_per_s": 0.62, "isochoric_heat_capacity_MJ_per_m3_K": 2.19, "heat_carriers": {"median_free_path_nm": 6.8, "median_speed_km_per_s": 2.1, "median_lifetime_ps": 3.1, "percent_of_heat_capacity_that_carries_half_the_heat": 1.1}, "frequency_below_which_heat_is_carried_cm-1": {"50%": 46, "90%": 200}, "percent_of_heat_by_frequency_cm-1": {"0 to 50": 52, "50 to 100": 21, "100 to 150": 11, "150 to 200": 6, "200 to 250": 2, "250 to 300": 2, "300 to 350": 2, "over 350": 4}, "percent_of_heat_by_branch": {"1": 15, "2": 24, "3": 16, "4": 1, "5": 4, "6": 1, "7 to 66": 38}, "modes_that_carry_the_most_heat": [{"branch": 3, "at": "q = (1/5, 0, 0)", "equivalent_wavevectors": 6, "frequency_cm-1": 32, "speed_km_per_s": 4.2, "lifetime_ps": 9.2, "percent_of_heat": 6.0}, {"branch": 2, "at": "q = (1/5, 0, 0)", "equivalent_wavevectors": 6, "frequency_cm-1": 17, "speed_km_per_s": 2.2, "lifetime_ps": 24, "percent_of_heat": 4.5}, {"branch": 2, "at": "q = (1/5, 0, 1/5)", "equivalent_wavevectors": 6, "frequency_cm-1": 25, "speed_km_per_s": 2.6, "lifetime_ps": 16, "percent_of_heat": 3.4}, {"branch": 2, "at": "q = (0, 1/5, 1/5)", "equivalent_wavevectors": 6, "frequency_cm-1": 25, "speed_km_per_s": 2.5, "lifetime_ps": 17, "percent_of_heat": 3.2}, {"branch": 3, "at": "q = (0, 0, 1/5)", "equivalent_wavevectors": 2, "frequency_cm-1": 27, "speed_km_per_s": 5.0, "lifetime_ps": 14, "percent_of_heat": 3.0}, {"branch": 3, "at": "q = (1/5, 0, 1/5)", "equivalent_wavevectors": 6, "frequency_cm-1": 39, "speed_km_per_s": 4.0, "lifetime_ps": 4.8, "percent_of_heat": 2.3}, {"branch": 1, "at": "q = (1/5, 0, 0)", "equivalent_wavevectors": 6, "frequency_cm-1": 17, "speed_km_per_s": 2.2, "lifetime_ps": 13, "percent_of_heat": 2.3}, {"branch": 3, "at": "q = (0, 1/5, 1/5)", "equivalent_wavevectors": 6, "frequency_cm-1": 39, "speed_km_per_s": 4.0, "lifetime_ps": 4.6, "percent_of_heat": 2.3}], "heat_capacity_weighted_anharmonic_linewidth_percent_of_frequency": 7.0, "cubic_forces_at_classical_thermal_displacements_percent_of_harmonic": 23, "four_phonon_percent_of_heat_carrying_phonons_scattering": 16, "tunnelling_percent_of_conductivity": 36}, "ground_state": {"method": "r²SCAN", "program": "dft", "energy_above_hull_meV_per_atom": 58, "magnetic_order": "none"}, "notes_on_the_results": {"notes": ["The conductivity would be 13% higher without four-phonon scattering, and unchanged in the relaxation-time approximation.", "Our own correction for the longest sound waves, which phono3py's mesh samples poorly, gives 8% of the conductivity.", "Tunnelling isn't calculated again for the mean values without four-phonon scattering, with one isotope of each element and in grains, but is held at 0.49 W/(m K).", "By the fitted force constants, the lowest optical mode at Γ is 48 cm⁻¹, moving the atoms mostly perpendicular to c, with 91% of its kinetic energy on Ba (69% on Ba1 and 21% on Ba2); and the lowest mode of the waves that double the cell, at q = (1/2, 0, 1/2), is 40 cm⁻¹, moving the atoms mostly perpendicular to c, with 85% of its kinetic energy on Ba (48% on Ba2 and 37% on Ba1). Under 40 cm⁻¹ the fit can be off by tens of cm⁻¹, and can hide a weak instability.", "At 600 K its phonons are strongly damped. Heat then also shifts their frequencies, which is left out, and can change the value by a third or more.", "A separate calculation of its harmonic spectrum, by frozen waves, found no imaginary mode at its own wavevectors."]}, "run_times": {"this_property": ["Drawing of randomly displaced supercells: 2 s on 4 vCPUs (AMD EPYC).", "r²SCAN single point, 68 runs: from 11 s (66 atoms, 4 k-points) to 32 s (110 atoms, 4 k-points) on 16 vCPUs (AMD EPYC), summing to 22 min.", "r²SCAN DFPT permittivity and Born charges with their ground state (22 atoms, 3×3×3 k-mesh, further k-points of its own for the field's response): 22 s on 16 vCPUs (AMD EPYC).", "phono3py and FourPhonon, phonon Boltzmann transport with three-phonon scattering and randomly sampled four-phonon processes, after a fit of force constants to given forces (22 atoms, 375 three-phonon q-points): 4.7 min on 16 vCPUs (Intel Xeon).", "Together these used 7.3 vCPU-hours."]}}